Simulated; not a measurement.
{"formula": "Ag6Mo10O33", "space_group": "P-1", "property": "point defect", "of": {"defect": "F on O's site", "site": ["O", "2i", 0.1054, 0.6686, 0.0218]}, "method": {"name": "HSE06 supercell at one k-point, with the atoms held where r²SCAN left them after a search in PBEsol, and corrected for its size", "program": "VASP 6.6.1, with our DFT code for the band gap and the permittivities, and pydefect 0.10.1 for the correction"}, "notes": ["Charges from +1 to −1 were calculated, in a supercell of 98 atoms whose images lie 9.5 Å apart. There, at one mean-value k-point, away from Γ, VASP relaxed 13 defect structures with PBEsol, and then, with r²SCAN, the best at each charge that the defect held. A relaxation stops, often at its first step in the second functional, once it is predicted to gain under 4 meV more in the first or 8 meV in the second, and that gain is counted. One that runs out of steps may have up to 50 meV left. The size correction (after Kumagai and Oba) uses a static permittivity of 12 to 30 by axis. Of three sites it is on the one that is lowest at a charge of +1, by 0.03 and 0.47 eV in PBEsol. Its other charges were started only there, and on another site its levels may differ. Of the 17 sites that O has, only three were calculated.", "Only the nearest neighbours are listed, so longer bonds may be left out.", "In such a compound of Mo, HSE06's gap may be too wide as well as too narrow, and the levels' depths err with it.", "The remaining notes are on the crystal's structure and ground state.", "r²SCAN puts Cu's and Ag's filled d levels too high, so such a compound's gap is typically 0.8 to 1.5 eV too narrow, and can close."], "values": {"host_band_gap_eV": 3.12, "stable_charges": [1, 0], "further_charges_may_be_stable": true, "transition_levels": [{"charges": "+1/0", "above_valence_band_eV": 2.64, "below_conduction_band_eV": 0.47}]}, "structure": {"cell": {"a": 7.527, "b": 8.18, "c": 11.269, "alpha": 83.68, "beta": 77.36, "gamma": 74.75}, "sites": [["Ag", "2i", 0.1606, 0.478, 0.2098], ["Ag", "2i", 0.347, 0.0146, 0.2474], ["Ag", "2i", 0.494, 0.4472, 0.7621], ["Mo", "2i", 0.0678, 0.7647, 0.5074], ["Mo", "2i", 0.1505, 0.2041, 0.97], ["Mo", "2i", 0.182, -0.0007, 0.6842], ["Mo", "2i", 0.2904, 0.797, 0.9836], ["Mo", "2i", 0.4348, 0.2281, 0.4922], ["O", "1a", 0, 0, 0], ["O", "2i", 0.0302, 0.0115, 0.3764], ["O", "2i", 0.0373, 0.6201, 0.6264], ["O", "2i", 0.0993, 0.1713, 0.7742], ["O", "2i", 0.1054, 0.6686, 0.0218], ["O", "2i", 0.1787, 0.2122, 0.1181], ["O", "2i", 0.1778, 0.6512, 0.3814], ["O", "2i", 0.1864, 0.1756, 0.5188], ["O", "2i", 0.215, 0.8273, 0.7879], ["O", "2i", 0.2574, 0.3539, 0.8887], ["O", "2i", 0.2937, 0.8242, 0.5303], ["O", "2i", 0.327, 0.8006, 0.1301], ["O", "2i", 0.3484, 0.0065, 0.9208], ["O", "2i", 0.3915, 0.3826, 0.5917], ["O", "2i", 0.4049, 0.3306, 0.3531], ["O", "2i", 0.4432, 0.0148, 0.6216], ["O", "2i", 0.4839, 0.6509, 0.9147]], "relaxed_in": "r²SCAN", "starting_structure": "a calculated one from the Materials Project"}, "ground_state": {"method": "r²SCAN", "program": "our DFT code", "energy_above_hull_meV_per_atom": 15, "magnetic_order": "none"}, "notes_on_the_results": {"notes": ["VASP then ran HSE06 on three of the defect's structures and on the perfect cell, with the atoms held. Those are the states that were stable in r²SCAN or might become so, and the hybrid hasn't tested any other charge. The valence-band top is the perfect cell's highest level, moved by r²SCAN's step from its k-point to the true top, and the gap of 3.1 eV is HSE06's by our DFT code.", "As the Fermi level rises through the gap, the defect's charge goes from +1 to 0. (+1/0) lies 2.64 eV above the valence-band top and 0.47 eV below the conduction-band bottom. No negative state was found to be stable in the gap (but no starting structure put a second electron into the first one's distortion).", "Counting from the valence-band top, the study from r²SCAN's energies, in the same gap, has (+1/0) at 2.46 eV. That study's energy at a charge of 0 isn't plain r²SCAN's, whose self-interaction tends to spread a carrier. The trapped electron's energy is taken from its orbital, as calculated in the same structure without that carrier.", "At a charge of +1, it has 2 Mo at 2.07 to 2.10 Å and 1 O at 2.53 Å, where O had 2 Mo at 1.91 Å and 1 O at 2.62 Å. At a charge of 0, with one unpaired electron and 67% of the atoms' spin on one Mo, it has 2 Mo at 2.10 to 2.13 Å and 1 Ag at 2.50 Å, where O had 2 Mo at 1.91 Å and 1 Ag at 2.53 Å, and lies 0.3 Å off the site.", "With self-interaction taken out, the study in r²SCAN traps an electron 0.66 eV from the conduction-band bottom, at a charge of 0. Methods can differ by half an eV or more on such a carrier, even on one structure."], "on_the_method": {"known_error": "Twenty donors' levels were 0.13 eV from measured ones on average, but the eight deeper than 0.1 eV were 0.3 off and the worst 1.2."}}, "run_times": {"this_property": ["Our DFT code, r²SCAN single point (49 atoms, 18 k-points): 11 s on 16 vCPUs (AMD EPYC).", "Our DFT code, HSE06 single point with band energies (49 atoms, 18 k-points, bands at 4 k-points): 8.1 min on 32 vCPUs (AMD EPYC).", "Our DFT code, r²SCAN single point with band energies (49 atoms, 32 k-points, bands at 4 k-points): 18 s on 16 vCPUs (AMD EPYC).", "Our DFT code, r²SCAN DFPT Γ-point phonons, permittivity and Born charges with their ground state (49 atoms, 32 k-points, further k-points of its own for the field's response): 8.8 min on 16 vCPUs (AMD EPYC).", "Our DFT code, r²SCAN DFPT Γ-point phonons with their ground state (49 atoms, 96 k-points): 34 min on 16 vCPUs (AMD EPYC).", "pydefect, finite-size charge corrections, 17 runs: 3 to 7 s each on 4 vCPUs, summing to 64 s.", "Its runs, timed or not, include those on the perfect crystal, and the semilocal search for the defect's structures."]}}